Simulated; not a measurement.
{"series": "the reactions of one bond (at C155–C169, one of the stack's own C–C bonds) in a stack of SiO₂ on the polar faces of 4H-SiC (model 4), by the reagent", "what_changes": "the reagent", "about": "These values are gathered from the members' own records, and the series may have further members that aren't given here. A pair of members is compared in the methods that have both. The methods disagree on it if two put it in opposite orders, each by more than any stated margin, and it's otherwise too close to tell if one is within that margin. Signs are counted likewise. A percentage is null where the mean size is within the margin. Agreement between methods doesn't show that they're right.", "quantities": [{"quantity": "the barrier from the start, in eV", "methods_and_checks": ["Plane-wave PAW DFT, with waves that fade out about a cutoff of 510 eV and end at 561, the one k-point (¼, ¼, ¼) and 0.01 eV of Gaussian smearing. A learned potential proposed each route, and r²SCAN and HSE06 each relaxed its ends and its elastic band, unless a member's note says otherwise. The other hybrids are single points on HSE06's path, and the other functionals on r²SCAN's. Each member has its own lowest route, so the partner atoms can differ, as well as what the series changes. A route has a start and an end. Each is this route's own local minimum, with the reactants or the products side by side, and their lowest form can lie well under it. Against 10 measured activation energies of H₂'s reaction with dangling bonds and of the H's loss, with zero-point terms, HSE06 was 0.35 eV off on average (16% of their size). That missed our marks, but beat predicting no change between like cases. The others' mean misses were: HISS 0.36 eV (17%), r²SCAN 0.39 eV (18%). At the Si and Ge of a channel, its barriers counted from H₂ in the gas were on average 0.33 eV too low (21%), and its energies to free an H atom 0.48 eV too high (18%). Some of the measured barriers count from H₂ dissolved in the oxide, which could move that first error by 0.1 eV (6%) either way. Those are all in Si, SiGe, SiC or SiO₂, and no other material's, passivant's or step's energy was checked."], "members": [{"member": "HCl", "note": "The step is C–C + HCl → C–Cl + H–C. In HSE06 the path from the end has to climb at least 1.05 eV out of a well past the top, which is more than its barrier. So no rate is given that way. In HSE06 the path passes a well of at least 1.05 eV, so it is more than one step, and only one of its tops was climbed. In r²SCAN the end lies under 0.03 eV below the top, and so is hardly a minimum.", "HSE06": 4.37, "HISS": 4.47, "r²SCAN": 4.37, "r²SCAN+rVV10": 4.39, "RPBE": 4.36}, {"member": "H₂", "note": "The step is C–C + H₂ → C–H + H–C.", "HSE06": 3.63, "HISS": 3.73, "r²SCAN": 3.54, "r²SCAN+rVV10": 3.55, "RPBE": 3.62}, {"member": "H₂O", "note": "The step is C–C + H₂O → C–OH + H–C.", "HSE06": 3.5, "HISS": 3.59, "r²SCAN": 3.35, "r²SCAN+rVV10": 3.36, "RPBE": 3.46}, {"member": "H₂S", "note": "The step is C–C + H₂S → C–SH + H–C. In HSE06 and r²SCAN the program warned that an end may lie above its minimum, which would make the barrier from it too low. In HSE06 the path passes a well of at least 1.84 eV, so it is more than one step, and only one of its tops was climbed. In HSE06 the path dips at least 1.33 eV under its end on that side of the top, so the barrier from that dip is higher. In r²SCAN the path passes a well of at least 2.27 eV, so it is more than one step, and only one of its tops was climbed. In r²SCAN the path dips at least 1.42 eV under its end on that side of the top, so the barrier from that dip is higher.", "HSE06": 3.13, "HISS": 3.39, "r²SCAN": 3.05, "r²SCAN+rVV10": 3.02, "RPBE": 2.93}, {"member": "NH₃", "note": "The step is C–C + NH₃ → C–NH₂ + H–C.", "HSE06": 3.29, "HISS": 3.41, "r²SCAN": 3.14, "r²SCAN+rVV10": 3.14, "RPBE": 3.15}], "agreement": {"margin": 0.05, "all methods": {"on_each_member's_sign": {"agree": 5, "disagree": 0}, "on_each_pair's_order": {"agree": 9, "disagree": 0, "too_close_to_tell": 1}}, "HISS against HSE06": {"on_each_member's_sign": {"agree": 5, "disagree": 0}, "on_each_pair's_order": {"agree": 9, "disagree": 0, "too_close_to_tell": 1}, "mean_difference": 0.134, "mean_absolute_difference_as_percent_of_the_mean_size": 3.7, "mean_absolute_difference_in_changes_between_members_as_percent_of_their_mean_size": 12.8}, "r²SCAN against HSE06": {"on_each_member's_sign": {"agree": 5, "disagree": 0}, "on_each_pair's_order": {"agree": 10, "disagree": 0}, "mean_difference": -0.094, "mean_absolute_difference_as_percent_of_the_mean_size": 2.6, "mean_absolute_difference_in_changes_between_members_as_percent_of_their_mean_size": 13.1}, "r²SCAN+rVV10 against HSE06": {"on_each_member's_sign": {"agree": 5, "disagree": 0}, "on_each_pair's_order": {"agree": 10, "disagree": 0}, "mean_difference": -0.092, "mean_absolute_difference_as_percent_of_the_mean_size": 2.8, "mean_absolute_difference_in_changes_between_members_as_percent_of_their_mean_size": 14.2}, "RPBE against HSE06": {"on_each_member's_sign": {"agree": 5, "disagree": 0}, "on_each_pair's_order": {"agree": 10, "disagree": 0}, "mean_difference": -0.08, "mean_absolute_difference_as_percent_of_the_mean_size": 2.2, "mean_absolute_difference_in_changes_between_members_as_percent_of_their_mean_size": 18.1}}}, {"quantity": "the reverse barrier, in eV", "methods_and_checks": ["Plane-wave PAW DFT, with waves that fade out about a cutoff of 510 eV and end at 561, the one k-point (¼, ¼, ¼) and 0.01 eV of Gaussian smearing. A learned potential proposed each route, and r²SCAN and HSE06 each relaxed its ends and its elastic band, unless a member's note says otherwise. The other hybrids are single points on HSE06's path, and the other functionals on r²SCAN's. Each member has its own lowest route, so the partner atoms can differ, as well as what the series changes. A route has a start and an end. Each is this route's own local minimum, with the reactants or the products side by side, and their lowest form can lie well under it. Against 10 measured activation energies of H₂'s reaction with dangling bonds and of the H's loss, with zero-point terms, HSE06 was 0.35 eV off on average (16% of their size). That missed our marks, but beat predicting no change between like cases. The others' mean misses were: HISS 0.36 eV (17%), r²SCAN 0.39 eV (18%). At the Si and Ge of a channel, its barriers counted from H₂ in the gas were on average 0.33 eV too low (21%), and its energies to free an H atom 0.48 eV too high (18%). Some of the measured barriers count from H₂ dissolved in the oxide, which could move that first error by 0.1 eV (6%) either way. Those are all in Si, SiGe, SiC or SiO₂, and no other material's, passivant's or step's energy was checked."], "members": [{"member": "HCl", "note": "The step is C–C + HCl → C–Cl + H–C. In HSE06 the path from the end has to climb at least 1.05 eV out of a well past the top, which is more than its barrier. So no rate is given that way. In HSE06 the path passes a well of at least 1.05 eV, so it is more than one step, and only one of its tops was climbed. In r²SCAN the end lies under 0.03 eV below the top, and so is hardly a minimum.", "HSE06": 0.14, "HISS": 0.25, "r²SCAN": 0.01, "r²SCAN+rVV10": 0.01, "RPBE": 0.0}, {"member": "H₂", "note": "The step is C–C + H₂ → C–H + H–C.", "HSE06": 3.58, "HISS": 3.86, "r²SCAN": 3.37, "r²SCAN+rVV10": 3.33, "RPBE": 3.23}, {"member": "H₂O", "note": "The step is C–C + H₂O → C–OH + H–C.", "HSE06": 1.92, "HISS": 2.14, "r²SCAN": 1.7, "r²SCAN+rVV10": 1.68, "RPBE": 1.63}, {"member": "H₂S", "note": "The step is C–C + H₂S → C–SH + H–C. In HSE06 and r²SCAN the program warned that an end may lie above its minimum, which would make the barrier from it too low. In HSE06 the path passes a well of at least 1.84 eV, so it is more than one step, and only one of its tops was climbed. In HSE06 the path dips at least 1.33 eV under its end on that side of the top, so the barrier from that dip is higher. In r²SCAN the path passes a well of at least 2.27 eV, so it is more than one step, and only one of its tops was climbed. In r²SCAN the path dips at least 1.42 eV under its end on that side of the top, so the barrier from that dip is higher.", "HSE06": 1.76, "HISS": 2.08, "r²SCAN": 1.6, "r²SCAN+rVV10": 1.54, "RPBE": 1.38}, {"member": "NH₃", "note": "The step is C–C + NH₃ → C–NH₂ + H–C.", "HSE06": 2.07, "HISS": 2.3, "r²SCAN": 1.81, "r²SCAN+rVV10": 1.79, "RPBE": 1.68}], "agreement": {"margin": 0.05, "all methods": {"on_each_member's_sign": {"agree": 4, "disagree": 0, "too_close_to_tell": 1}, "on_each_pair's_order": {"agree": 9, "disagree": 0, "too_close_to_tell": 1}}, "HISS against HSE06": {"on_each_member's_sign": {"agree": 5, "disagree": 0}, "on_each_pair's_order": {"agree": 10, "disagree": 0}, "mean_difference": 0.232, "mean_absolute_difference_as_percent_of_the_mean_size": 12.2, "mean_absolute_difference_in_changes_between_members_as_percent_of_their_mean_size": 6.7}, "r²SCAN against HSE06": {"on_each_member's_sign": {"agree": 4, "disagree": 0, "too_close_to_tell": 1}, "on_each_pair's_order": {"agree": 10, "disagree": 0}, "mean_difference": -0.196, "mean_absolute_difference_as_percent_of_the_mean_size": 10.3, "mean_absolute_difference_in_changes_between_members_as_percent_of_their_mean_size": 4.5}, "r²SCAN+rVV10 against HSE06": {"on_each_member's_sign": {"agree": 4, "disagree": 0, "too_close_to_tell": 1}, "on_each_pair's_order": {"agree": 10, "disagree": 0}, "mean_difference": -0.224, "mean_absolute_difference_as_percent_of_the_mean_size": 11.8, "mean_absolute_difference_in_changes_between_members_as_percent_of_their_mean_size": 4.6}, "RPBE against HSE06": {"on_each_member's_sign": {"agree": 4, "disagree": 0, "too_close_to_tell": 1}, "on_each_pair's_order": {"agree": 9, "disagree": 0, "too_close_to_tell": 1}, "mean_difference": -0.31, "mean_absolute_difference_as_percent_of_the_mean_size": 16.4, "mean_absolute_difference_in_changes_between_members_as_percent_of_their_mean_size": 8.2}}}, {"quantity": "the reaction energy, in eV", "methods_and_checks": ["Plane-wave PAW DFT, with waves that fade out about a cutoff of 510 eV and end at 561, the one k-point (¼, ¼, ¼) and 0.01 eV of Gaussian smearing. A learned potential proposed each route, and r²SCAN and HSE06 each relaxed its ends and its elastic band, unless a member's note says otherwise. The other hybrids are single points on HSE06's path, and the other functionals on r²SCAN's. Each member has its own lowest route, so the partner atoms can differ, as well as what the series changes. A route has a start and an end. Each is this route's own local minimum, with the reactants or the products side by side, and their lowest form can lie well under it. Against 10 measured activation energies of H₂'s reaction with dangling bonds and of the H's loss, with zero-point terms, HSE06 was 0.35 eV off on average (16% of their size). That missed our marks, but beat predicting no change between like cases. The others' mean misses were: HISS 0.36 eV (17%), r²SCAN 0.39 eV (18%). At the Si and Ge of a channel, its barriers counted from H₂ in the gas were on average 0.33 eV too low (21%), and its energies to free an H atom 0.48 eV too high (18%). Some of the measured barriers count from H₂ dissolved in the oxide, which could move that first error by 0.1 eV (6%) either way. Those are all in Si, SiGe, SiC or SiO₂, and no other material's, passivant's or step's energy was checked."], "members": [{"member": "HCl", "note": "The step is C–C + HCl → C–Cl + H–C. In HSE06 the path from the end has to climb at least 1.05 eV out of a well past the top, which is more than its barrier. So no rate is given that way. In HSE06 the path passes a well of at least 1.05 eV, so it is more than one step, and only one of its tops was climbed. In r²SCAN the end lies under 0.03 eV below the top, and so is hardly a minimum.", "HSE06": 4.23, "HISS": 4.22, "r²SCAN": 4.36, "r²SCAN+rVV10": 4.39, "RPBE": 4.36}, {"member": "H₂", "note": "The step is C–C + H₂ → C–H + H–C.", "HSE06": 0.05, "HISS": -0.13, "r²SCAN": 0.17, "r²SCAN+rVV10": 0.22, "RPBE": 0.4}, {"member": "H₂O", "note": "The step is C–C + H₂O → C–OH + H–C.", "HSE06": 1.57, "HISS": 1.45, "r²SCAN": 1.66, "r²SCAN+rVV10": 1.68, "RPBE": 1.83}, {"member": "H₂S", "note": "The step is C–C + H₂S → C–SH + H–C. In HSE06 and r²SCAN the program warned that an end may lie above its minimum, which would make the barrier from it too low. In HSE06 the path passes a well of at least 1.84 eV, so it is more than one step, and only one of its tops was climbed. In HSE06 the path dips at least 1.33 eV under its end on that side of the top, so the barrier from that dip is higher. In r²SCAN the path passes a well of at least 2.27 eV, so it is more than one step, and only one of its tops was climbed. In r²SCAN the path dips at least 1.42 eV under its end on that side of the top, so the barrier from that dip is higher.", "HSE06": 1.37, "HISS": 1.31, "r²SCAN": 1.45, "r²SCAN+rVV10": 1.48, "RPBE": 1.55}, {"member": "NH₃", "note": "The step is C–C + NH₃ → C–NH₂ + H–C.", "HSE06": 1.22, "HISS": 1.11, "r²SCAN": 1.33, "r²SCAN+rVV10": 1.35, "RPBE": 1.47}], "agreement": {"margin": 0.05, "all methods": {"on_each_member's_sign": {"agree": 4, "disagree": 1}, "on_each_pair's_order": {"agree": 10, "disagree": 0}}, "HISS against HSE06": {"on_each_member's_sign": {"agree": 4, "disagree": 0, "too_close_to_tell": 1}, "on_each_pair's_order": {"agree": 10, "disagree": 0}, "mean_difference": -0.096, "mean_absolute_difference_as_percent_of_the_mean_size": 5.7, "mean_absolute_difference_in_changes_between_members_as_percent_of_their_mean_size": 4.6}, "r²SCAN against HSE06": {"on_each_member's_sign": {"agree": 4, "disagree": 0, "too_close_to_tell": 1}, "on_each_pair's_order": {"agree": 10, "disagree": 0}, "mean_difference": 0.106, "mean_absolute_difference_as_percent_of_the_mean_size": 6.3, "mean_absolute_difference_in_changes_between_members_as_percent_of_their_mean_size": 1.5}, "r²SCAN+rVV10 against HSE06": {"on_each_member's_sign": {"agree": 4, "disagree": 0, "too_close_to_tell": 1}, "on_each_pair's_order": {"agree": 10, "disagree": 0}, "mean_difference": 0.136, "mean_absolute_difference_as_percent_of_the_mean_size": 8.1, "mean_absolute_difference_in_changes_between_members_as_percent_of_their_mean_size": 2.0}, "RPBE against HSE06": {"on_each_member's_sign": {"agree": 4, "disagree": 0, "too_close_to_tell": 1}, "on_each_pair's_order": {"agree": 10, "disagree": 0}, "mean_difference": 0.234, "mean_absolute_difference_as_percent_of_the_mean_size": 13.9, "mean_absolute_difference_in_changes_between_members_as_percent_of_their_mean_size": 6.0}}}, {"quantity": "the top's height over the separated reactants, with the site neutral, any molecule in the gas and any carrier at the band edge of 4H-SiC, in eV", "methods_and_checks": ["Plane-wave PAW DFT, with waves that fade out about a cutoff of 510 eV and end at 561, the one k-point (¼, ¼, ¼) and 0.01 eV of Gaussian smearing. A learned potential proposed each route, and r²SCAN and HSE06 each relaxed its ends and its elastic band, unless a member's note says otherwise. The other hybrids are single points on HSE06's path, and the other functionals on r²SCAN's. Each member has its own lowest route, so the partner atoms can differ, as well as what the series changes. A route has a start and an end. Each is this route's own local minimum, with the reactants or the products side by side, and their lowest form can lie well under it. Against 10 measured activation energies of H₂'s reaction with dangling bonds and of the H's loss, with zero-point terms, HSE06 was 0.35 eV off on average (16% of their size). That missed our marks, but beat predicting no change between like cases. The others' mean misses were: HISS 0.36 eV (17%), r²SCAN 0.39 eV (18%). At the Si and Ge of a channel, its barriers counted from H₂ in the gas were on average 0.33 eV too low (21%), and its energies to free an H atom 0.48 eV too high (18%). Some of the measured barriers count from H₂ dissolved in the oxide, which could move that first error by 0.1 eV (6%) either way. Those are all in Si, SiGe, SiC or SiO₂, and no other material's, passivant's or step's energy was checked."], "members": [{"member": "HCl", "note": "The step is C–C + HCl → C–Cl + H–C. In HSE06 the path from the end has to climb at least 1.05 eV out of a well past the top, which is more than its barrier. So no rate is given that way. In HSE06 the path passes a well of at least 1.05 eV, so it is more than one step, and only one of its tops was climbed. In r²SCAN the end lies under 0.03 eV below the top, and so is hardly a minimum.", "HSE06": 5.6, "HISS": 5.57, "r²SCAN": 5.31, "r²SCAN+rVV10": 4.99, "RPBE": 6.3}, {"member": "H₂", "note": "The step is C–C + H₂ → C–H + H–C.", "HSE06": 3.86, "HISS": 3.91, "r²SCAN": 3.68, "r²SCAN+rVV10": 3.58, "RPBE": 4.12}, {"member": "H₂O", "note": "The step is C–C + H₂O → C–OH + H–C.", "HSE06": 3.79, "HISS": 3.8, "r²SCAN": 3.38, "r²SCAN+rVV10": 3.15, "RPBE": 4.26}, {"member": "H₂S", "note": "The step is C–C + H₂S → C–SH + H–C. In HSE06 and r²SCAN the program warned that an end may lie above its minimum, which would make the barrier from it too low. In HSE06 the path passes a well of at least 1.84 eV, so it is more than one step, and only one of its tops was climbed. In HSE06 the path dips at least 1.33 eV under its end on that side of the top, so the barrier from that dip is higher. In r²SCAN the path passes a well of at least 2.27 eV, so it is more than one step, and only one of its tops was climbed. In r²SCAN the path dips at least 1.42 eV under its end on that side of the top, so the barrier from that dip is higher.", "HSE06": 4.83, "HISS": 4.95, "r²SCAN": 4.43, "r²SCAN+rVV10": 4.0, "RPBE": 5.42}, {"member": "NH₃", "note": "The step is C–C + NH₃ → C–NH₂ + H–C.", "HSE06": 4.06, "HISS": 4.05, "r²SCAN": 3.62, "r²SCAN+rVV10": 3.33, "RPBE": 4.57}], "agreement": {"margin": 0.05, "all methods": {"on_each_member's_sign": {"agree": 5, "disagree": 0}, "on_each_pair's_order": {"agree": 8, "disagree": 2}}, "HISS against HSE06": {"on_each_member's_sign": {"agree": 5, "disagree": 0}, "on_each_pair's_order": {"agree": 10, "disagree": 0}, "mean_difference": 0.028, "mean_absolute_difference_as_percent_of_the_mean_size": 1.0, "mean_absolute_difference_in_changes_between_members_as_percent_of_their_mean_size": 7.8}, "r²SCAN against HSE06": {"on_each_member's_sign": {"agree": 5, "disagree": 0}, "on_each_pair's_order": {"agree": 9, "disagree": 1}, "mean_difference": -0.344, "mean_absolute_difference_as_percent_of_the_mean_size": 7.8, "mean_absolute_difference_in_changes_between_members_as_percent_of_their_mean_size": 13.9}, "r²SCAN+rVV10 against HSE06": {"on_each_member's_sign": {"agree": 5, "disagree": 0}, "on_each_pair's_order": {"agree": 9, "disagree": 1}, "mean_difference": -0.618, "mean_absolute_difference_as_percent_of_the_mean_size": 14.0, "mean_absolute_difference_in_changes_between_members_as_percent_of_their_mean_size": 26.6}, "RPBE against HSE06": {"on_each_member's_sign": {"agree": 5, "disagree": 0}, "on_each_pair's_order": {"agree": 9, "disagree": 1}, "mean_difference": 0.506, "mean_absolute_difference_as_percent_of_the_mean_size": 11.4, "mean_absolute_difference_in_changes_between_members_as_percent_of_their_mean_size": 21.8}}}]}